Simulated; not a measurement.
{"formula": "Ag2BeSnS4", "space_group": "I-4", "property": "self-trapping of a carrier as a small polaron", "of": {"carrier": "hole"}, "method": {"name": "r²SCAN supercell at one k-point, searched from several distortions in PBEsol, with the carrier's self-interaction avoided by taking its energy from an orbital of the distorted, neutral cell and its forces from a run with a twentieth of it", "program": "VASP 6.6.1, with our DFT code for the permittivities", "known_error": "In 34 cases in oxides and halides, of which only three were free holes, it agreed with measurement on whether a carrier traps itself."}, "notes": ["A starting distortion around a single atom was calculated for S and Ag, and for no other element.", "Only a few of the crystal's bonds and sites were distorted, so a trap elsewhere isn't ruled out.", "The values leave out spin–orbit coupling.", "The remaining notes are on the crystal's structure and ground state.", "r²SCAN puts Cu's and Ag's filled d levels too high, so such a compound's gap is typically 0.6 to 1.1 eV too narrow, and can close."], "structure": {"cell": {"a": 5.734, "c": 10.32}, "sites": [["Ag", "2a", 0, 0, 0], ["Ag", "2c", 0, 0.5, 0.25], ["Be", "2b", 0, 0, 0.5], ["Sn", "2d", 0, 0.5, 0.75], ["S", "8g", 0.2079, 0.2273, 0.6133]], "relaxed_in": "r²SCAN", "starting_structure": "a calculated one from the Alexandria database"}, "values": {"trapping_energy_eV": 0.0}, "ground_state": {"method": "r²SCAN", "program": "our DFT code", "energy_above_hull_meV_per_atom": 2, "magnetic_order": "none"}, "notes_on_the_results": {"notes": ["The supercell has 48 atoms, and its images lie 10.4 Å apart. In that cell, at one mean-value k-point, away from Γ, VASP relaxed five starting distortions with PBEsol, in which none bound the hole, and then the likeliest of them with r²SCAN. In r²SCAN, at that k-point, the undistorted cell's highest filled orbital is 50% on S and 48% on Ag, counting only what lies within spheres about the atoms.", "No self-trapped hole was found. From the likeliest starting structure it spread too far to count as localised in both functionals, even when the forces that it exerts on the atoms were artificially increased. So the trapping energy is given as 0. A large polaron, wider than the cell, isn't ruled out."]}, "run_times": {"this_property": ["Our DFT code, r²SCAN single point (8 atoms, 4×4×4 k-mesh): 7 s on 4 vCPUs (AMD EPYC).", "Our DFT code, r²SCAN DFPT Γ-point phonons, permittivity and Born charges with their ground state (8 atoms, 128 k-points, further k-points of its own for the field's response): 47 s on 16 vCPUs (AMD EPYC).", "pydefect, finite-size charge corrections: 3 s on 4 vCPUs (AMD EPYC)."]}}